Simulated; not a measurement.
{"material": "amorphous Ti₇₉Ba₂₁ oxide", "family": "optical oxide films and glasses", "design": {"base": "Ti", "second": "Ba", "second_percent": 21, "third": null, "third_percent": 0, "fourth": null, "fourth_percent": 0}, "nominal_atomic_percent": {"Ba": 7.53, "O": 64.16, "Ti": 28.32}, "method": "One cell of this glass, which learned potentials quenched from the melt and DFT then relaxed. One cell's values scatter about the glass's. Springs kept the hot anions from pairing. So fast a quench leaves more disorder than a real glass has, and the composition may really crystallise or unmix. VASP then calculated the cells in r²SCAN+rVV10 at one k-point, without spin. A cell counts as relaxed if no force is over 0.15 eV/Å. A learned potential proposes how the ions follow a strain or a field, and directions in which it slides are pinned. That can leave one cell's modulus a fifth too high. The moduli are Voigt's averages, an upper bound. Neighbours are counted within 1.32 times the cation's usual distance to its three nearest anions, and their means are over the cations. The mean bond length averages each kind of bond's median. The formation energy is from the elements' crystals and molecules, whose runs had their own cutoff and k-meshes, with no correction. The electrons' responses are plain r²SCAN's. The spectrum is of independent electrons on a finer mesh, with the empty bands raised by HSE06's shift. Tauc's line is fitted where α is 30,000 to 200,000 per cm, and no gap is given where it ends well below the cells' lowest transitions. The index is at 633 nm, from ε∞ in a finite field, with that spectrum's dispersion.", "check_against_measurements": {"summary": "Against measurements on dense films and bulk glasses of oxides and oxynitrides, this method's mean error, and its root-mean-square error in a change, were: density 1% low and 5% (45 cases); Young's modulus 18% low and 21% (29 cases); index 1% high and 3% (34 cases); dielectric constant κ 3% low and 37% (76 cases); Tauc gap 13% low and 23% (31 cases, and 1 with no value). Over amorphous materials of all sorts, they were 1% high and 2% for 50 bond lengths, and 1% high and 13% for 53 coordination numbers. No formation energy or thermal conductivity was compared.", "properties": {"density": {"bar": "met", "least_change_taken_as_resolved": "12%"}, "Young's modulus": {"bar": "missed, with an error in a change of 21% (23% among films), against a bar of 11% and 64% for predicting no change", "least_change_taken_as_resolved": "26%"}, "refractive index": {"bar": "missed, with an error in a change of 4.1% among films, against a bar of 3.5% and 19% for predicting no change", "least_change_taken_as_resolved": "7%"}, "dielectric constant κ": {"bar": "missed, with an error in a change of 37% (45% among films), against a bar of 15% and 90% for predicting no change", "least_change_taken_as_resolved": "57%"}, "Tauc gap": {"bar": "missed, with an error in a change of 23%, against a bar of 9% and 39% for predicting no change", "least_change_taken_as_resolved": "26%"}, "mean bond length": {"bar": "missed, with an error in a change of 2.7% among films, against a bar of 2% and 22% for predicting no change", "least_change_taken_as_resolved": "4%"}, "mean coordination number": {"bar": "missed, with an error in a change of 13% (15% among films), against a bar of 10% and 69% for predicting no change", "least_change_taken_as_resolved": "17%"}}}, "atoms_in_the_cell": {"Ba": 8, "O": 64, "Ti": 28}, "density_g_per_cm3": 4.326, "youngs_modulus_gpa": 93.122, "mean_coordination": 6.306, "mean_bond_length_angstrom": 2.209, "formation_energy_ev_per_atom": -3.368, "static_dielectric_constant": 23.832, "refractive_index": 2.191, "tauc_gap_ev": 4.342, "bulk_modulus_gpa": 93.703, "shear_modulus_gpa": 34.894, "electronic_dielectric_constant": 4.558, "hse06_gap_between_levels_at_gamma_ev": 4.357, "failures": [], "structure_from_the_learned_potential": {"cubic_cell_side_angstrom": 10.994, "positions_angstrom": {"Ba": [[9.135, 9.746, 7.568], [5.158, 2.224, 0.68], [2.155, 8.998, 6.056], [2.001, 1.374, 8.752], [4.849, 9.9, 3.445], [2.46, 6.223, 2.404], [8.465, 1.287, 3.366], [10.158, 4.464, 8.412]], "O": [[8.492, 2.149, 0.634], [4.786, 9.52, 6.486], [5.454, 6.309, 0.311], [6.756, 4.847, 7.852], [5.987, 2.303, 7.117], [6.647, 0.238, 10.355], [7.068, 0.265, 6.273], [0.64, 2.774, 6.743], [6.299, 7.137, 6.204], [4.539, 0.492, 8.415], [3.433, 2.859, 6.377], [0.756, 5.632, 6.327], [6.605, 9.263, 8.466], [1.844, 0.726, 4.811], [4.138, 8.871, 9.125], [0.898, 7.691, 4.032], [9.205, 10.773, 0.511], [4.419, 0.82, 5.141], [6.814, 10.82, 2.097], [6.293, 7.784, 3.063], [1.896, 3.779, 4.506], [7.448, 5.473, 4.215], [9.341, 1.108, 5.97], [4.584, 2.787, 3.548], [9.368, 4.755, 10.921], [5.868, 8.846, 0.236], [0.016, 2.453, 10.499], [3.849, 10.855, 0.09], [1.025, 0.439, 1.036], [2.425, 10.065, 2.758], [1.897, 7.201, 8.158], [9.303, 7.528, 4.072], [3.987, 7.555, 4.511], [9.02, 6.158, 6.566], [5.02, 6.692, 8.824], [3.427, 8.336, 1.062], [9.358, 3.942, 2.597], [6.868, 3.304, 2.399], [2.787, 6.523, 10.394], [8.697, 1.96, 8.614], [10.201, 6.72, 1.842], [1.599, 9.436, 10.136], [10.56, 0.073, 9.46], [6.741, 4.042, 10.672], [3.468, 5.364, 6.848], [4.468, 4.164, 8.912], [10.878, 1.944, 3.783], [10.634, 10.241, 3.436], [10.547, 5.281, 4.196], [1.819, 4.298, 8.453], [0.553, 8.826, 1.306], [4.933, 5.483, 3.055], [0.1, 6.218, 10.179], [10.136, 8.377, 9.939], [10.767, 8.264, 6.482], [2.355, 1.866, 2.628], [2.764, 2.716, 10.931], [8.2, 3.52, 6.076], [5.599, 4.648, 5.514], [8.254, 8.345, 0.987], [0.995, 4.016, 1.831], [7.842, 6.535, 9.891], [7.819, 5.864, 1.607], [0.634, 10.988, 6.952]], "Ti": [[6.731, 7.347, 1.345], [3.117, 5.492, 8.685], [0.188, 1.265, 5.848], [1.909, 4.268, 6.401], [10.705, 9.809, 10.85], [7.917, 1.942, 6.923], [5.124, 10.375, 9.717], [5.296, 0.412, 6.638], [6.42, 5.491, 9.598], [8.141, 3.889, 0.95], [4.902, 3.828, 7.122], [1.24, 7.558, 9.708], [1.152, 0.336, 3.058], [2.432, 9.862, 0.836], [3.106, 2.201, 4.44], [7.415, 10.106, 0.634], [5.852, 4.1, 3.658], [10.494, 6.832, 5.565], [9.536, 1.443, 10.236], [4.384, 7.629, 10.556], [10.672, 8.396, 2.981], [9.471, 6.615, 0.073], [5.499, 6.747, 4.472], [9.035, 5.828, 3.16], [5.497, 8.235, 7.621], [1.422, 2.414, 0.915], [0.113, 3.726, 3.372], [7.485, 5.296, 6.189]]}}, "structure_relaxed_by_dft": {"cubic_cell_side_angstrom": 10.995, "positions_angstrom": {"Ba": [[9.155, 9.763, 7.584], [5.182, 2.219, 0.654], [2.162, 9.014, 6.064], [1.985, 1.386, 8.758], [4.86, 9.905, 3.465], [2.438, 6.232, 2.413], [8.461, 1.269, 3.368], [10.148, 4.462, 8.431]], "O": [[8.511, 2.147, 0.648], [4.806, 9.537, 6.475], [5.486, 6.301, 0.289], [6.711, 4.849, 7.822], [5.98, 2.299, 7.136], [6.654, 0.219, 10.324], [7.073, 0.267, 6.298], [0.631, 2.774, 6.758], [6.29, 7.111, 6.185], [4.523, 0.481, 8.414], [3.431, 2.873, 6.374], [0.756, 5.629, 6.329], [6.644, 9.198, 8.448], [1.845, 0.74, 4.815], [4.148, 8.868, 9.101], [0.892, 7.709, 4.048], [9.195, 10.764, 0.503], [4.432, 0.844, 5.137], [6.786, 10.828, 2.067], [6.285, 7.785, 3.075], [1.887, 3.777, 4.519], [7.453, 5.472, 4.209], [9.34, 1.117, 5.979], [4.551, 2.801, 3.497], [9.408, 4.759, 10.973], [5.85, 8.839, 0.216], [0.017, 2.449, 10.498], [3.851, 10.85, 0.089], [1.008, 0.448, 1.051], [2.437, 10.085, 2.763], [1.927, 7.207, 8.165], [9.307, 7.531, 4.077], [3.966, 7.558, 4.501], [9.019, 6.146, 6.552], [5.028, 6.691, 8.833], [3.443, 8.332, 1.076], [9.36, 3.948, 2.614], [6.874, 3.306, 2.402], [2.795, 6.529, 10.404], [8.706, 1.976, 8.625], [10.187, 6.748, 1.839], [1.604, 9.437, 10.148], [10.577, 0.072, 9.475], [6.784, 4.031, 10.653], [3.474, 5.365, 6.857], [4.469, 4.163, 8.928], [10.865, 1.938, 3.795], [10.625, 10.244, 3.437], [10.585, 5.305, 4.168], [1.82, 4.297, 8.454], [0.583, 8.825, 1.315], [4.928, 5.494, 3.033], [0.099, 6.23, 10.151], [10.119, 8.393, 9.971], [10.778, 8.251, 6.507], [2.319, 1.882, 2.64], [2.768, 2.716, 10.944], [8.184, 3.52, 6.073], [5.584, 4.637, 5.489], [8.222, 8.335, 0.97], [0.983, 4.027, 1.833], [7.887, 6.49, 9.842], [7.815, 5.864, 1.614], [0.63, 10.993, 6.951]], "Ti": [[6.718, 7.332, 1.364], [3.113, 5.497, 8.692], [0.182, 1.275, 5.847], [1.912, 4.263, 6.411], [10.713, 9.819, 10.868], [7.91, 1.948, 6.935], [5.094, 10.373, 9.733], [5.296, 0.42, 6.648], [6.43, 5.474, 9.587], [8.158, 3.887, 0.969], [4.917, 3.842, 7.139], [1.256, 7.566, 9.717], [1.143, 0.351, 3.048], [2.438, 9.831, 0.863], [3.107, 2.197, 4.461], [7.402, 10.097, 0.613], [5.827, 4.09, 3.644], [10.511, 6.831, 5.571], [9.536, 1.436, 10.243], [4.408, 7.625, 10.538], [10.665, 8.404, 2.992], [9.466, 6.629, 0.056], [5.474, 6.735, 4.463], [9.045, 5.826, 3.156], [5.503, 8.227, 7.604], [1.411, 2.427, 0.915], [0.128, 3.726, 3.388], [7.482, 5.308, 6.162]]}}, "run_times": ["melt and quench on the learned potential PET-MAD-S 1.6 (with VASP's single points, to correct its pressure), 6 runs (98 to 100 atoms): 4,464 to 10,446 s each on 4 vCPUs (AMD EPYC, Intel Xeon).", "r²SCAN+rVV10 relaxation in VASP, 6 runs (98 to 100 atoms): 518 to 1,530 s each on 16 vCPUs (AMD EPYC, Intel Xeon).", "r²SCAN response to a field in VASP, 4 runs (98 to 100 atoms): 1,367 to 1,887 s each on 16 vCPUs (AMD EPYC, Intel Xeon).", "r²SCAN+rVV10 force constants in VASP, 4 runs (98 to 100 atoms): 703 to 1,899 s each on 16 vCPUs (AMD EPYC, Intel Xeon).", "r²SCAN+rVV10 elastic constants in VASP, with no result: 1,756 s on 16 vCPUs (Intel Xeon).", "HSE06 levels in VASP, 4 runs (98 to 100 atoms): 202 to 591 s each on 16 vCPUs (AMD EPYC, Intel Xeon).", "r²SCAN optical spectrum in VASP, 4 runs (98 to 100 atoms): 821 to 1,195 s each on 16 vCPUs (AMD EPYC, Intel Xeon).", "r²SCAN+rVV10 elastic constants in VASP, 5 runs (98 to 100 atoms): 1,487 to 3,909 s each on 16 vCPUs (AMD EPYC, Intel Xeon)."]}